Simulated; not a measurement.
{"property": "capture of carriers at a defect's level", "host": "wurtzite GaN", "formula": "GaN", "space_group": "P6_3mc", "defect": "Si on a site of Ga next to an interstitial F", "symbol": "Si_Ga–F_i", "level": "(+1/0)", "method": "Every value is calculated by DFT, and not measured, in our plane-wave PAW DFT code. Each is under its method's name: the screened hybrid HSE06; DD-r²SCAN, which is r²SCAN with a share of 1/ε∞ = 0.184 of unscreened exact exchange; the middle-range hybrid HISS; or plain r²SCAN, whose gap is too narrow. The cell has 156 sites, on r²SCAN's lattice, with one mean-value k-point and smooth cutoffs centred on 510 eV (HSE06 and HISS) and 570 eV (DD-r²SCAN and r²SCAN). Each charge's start came from a search of many sites, shapes and spins in r²SCAN and HSE06, on an earlier build. HSE06 relaxed those starts. To find two states that a downhill path joins, one charge's structure is then given the other charge and relaxed. Each method relaxed both states at those spins, and followed each along the line through the minima, with closed shells kept unpolarised. Lower electronic states were searched for at both minima's structures, and not at the other points. The points take a looser SCF tolerance than the default, which moved a test's energy by under 0.2 meV. Where the carrier leaves its orbital on the defect, the difference of the two curves is extended as a straight line. Levels have Kumagai and Oba's correction (Phys. Rev. B 89, 195205), and count from that method's own band edges. The ions beyond the cell are added, as a second vibration that a point charge displaces, to the relaxation energies, Huang–Rhys factors, light, barriers and cross-sections. Cross-sections follow Alkauskas, Yan and Van de Walle (Phys. Rev. B 90, 075202), on each method's anharmonic curves. All take HSE06's electron–phonon coupling with the bands within 26 meV of the edge, uncorrected for the cell's charge, and a point charge's Sommerfeld factor at HSE06's harmonic mean mass. That analysis is by our own code. There is no spin–orbit coupling, dispersion term, vibrational entropy or narrowing of the gap by vibrations.", "lab_check": {"result": "This kind missed most of the marks that were set before it was compared with measurements. Only its levels passed. The figures are HSE06's, mostly for Si, Ge and GaN, and no gate oxide or silicon nitride was checked.", "levels": "Passed in HSE06 and DD-r²SCAN, and missed in the other two. 55 of 57 were found, and missed by 0.13 eV on average (10% of the gap), and by up to 0.67. DD-r²SCAN's missed by 0.13, HISS's by 0.18 and r²SCAN's by 0.28. Differences within a host missed by 0.14 eV, which is 90% of their mean size, though those over 0.2 eV had the right sign in 93% of pairs. The only three in oxides (Ga₂O₃ and ZnO) were all about 0.4 eV too shallow (34 to 71% of their depth). HSE06's gaps of GaN and AlN are 8% too narrow, and the other hybrids' 5 to 16% too wide. Oxides' gaps may be further off.", "relaxation_energies": "Missed. 20 were too large by 0.17 eV on average (53% of the measured mean), as an offset and not a factor, and the other hybrids' were larger still. In GaN about 0.07 eV of that comes from how the measured ones are defined. Changes within a host were good to 28%, and those over 0.1 eV had the right sign in 96% of pairs. Ten phonon energies were 37% too low, largely as they leave out the ions beyond the cell.", "light": "Missed. All 16 energies were too low, by 0.45 eV on average (17%; DD-r²SCAN's missed by 12% and HISS's by 11%) and by up to 1.3 in ZnO, though changes over 0.2 eV within a host all had the right sign. Ten widths in GaN were within 11% on average, but their order was unreliable.", "cross_sections": "Missed badly. 30 of 44 got a value. The 16 that release under three times their relaxation energy were off by a median factor of 10, and by up to 10⁵. The other 14 were off by a median factor of about 6,000, and by up to 10¹⁰ or more, nearly all too low, as were all 7 at attractive centres.", "barriers": "Missed. The cross-sections' own had a value for only 11, which missed by 0.02 eV on average, or as much as their size. Of the 16 classical barriers on the curves, 8 were under 0.1 eV, and the rest were 0.12 to 2.3 eV. So a high barrier or a small cross-section here doesn't show that the real capture is slow."}, "known_error": "A random sample, of 69 levels of 25 defects, was repeated in HSE06 in a cell about twice as large, at one k-point. In gaps over 2 eV the levels moved by 0.3% of the gap on average, the relaxation energies by 1.5% of their mean and the barriers by 5% of theirs. In narrower gaps those were 1.3%, 7% and 27%, the last mostly in a few cases. Cross-sections typically moved under twofold, but at worst by over 10⁵ (in Ge). By the later, fuller set of those repeats, about one in nine distances between the minima, and one in seven Huang–Rhys factors, moved by 10% or more. Searching 26 crossings in all coordinates changed their barriers by about 20% of their mean, and lowered 5 by over 0.1 eV. In a small cell, VASP's HSE06 repeated 172 sums of the two relaxation energies to 0.3% of their mean in the wider gaps, and to 0.5% in the narrower. In one more it ended in another electronic state, and was 55% higher. A barrier that rests on an extended curve is rough. Searching 61 defects again, with three times the random moves, found a lower state at 7 of their 183 stable charges (4%).", "definitions": "Q is the mass-weighted distance along the straight line from the higher charge's minimum (x = 0) to the lower's (x = 1). A charge's relaxation energy is its energy at the other's structure above its own minimum. Its phonon energy is from the cell's curvature along Q about that minimum, and its Huang–Rhys factor counts the phonons in its relaxation. A barrier on the curves is the least classical energy at which the two states meet, with the carrier at its band's edge. Tunnelling or a crossing off the line can make a real activation energy far lower, and a repulsive centre's field adds to it. Marcus's is (released − λ)²/4λ, for the mean relaxation energy λ, where the two are within twofold. A capture is inverted if it releases more than the final charge's relaxation energy. Light's energies are vertical ones, between the level and that band's edge. They're given where they lie in the gap and both charges keep the carrier on the defect, and don't show that it glows. A width is at half height, for a Gaussian. It takes one vibration along the line for all those in the cell, and so is narrower than they would give wherever soft and stiff ones both take part. A cross-section is for direct capture by many phonons alone, into one final structure, and is the coefficient over √(3kT/m), with the density-of-states mass. It leaves out capture through excited or hydrogen-like states, other vibrations, Auger capture and light, so a real one can be far larger. The carrier is taken to be in its band, though many oxides trap holes by themselves. A host's atom between the sites, with an empty site beside it, has sometimes just swung aside by about 1 Å, with its bonds whole. A small v is a vacancy.", "notes_with_values_in_HSE06_unless_they_name_another_method": ["Some of these results are doubtful; see the notes after them."], "band_gap_eV": {"HSE06": 3.21, "DD-r²SCAN": 3.69, "HISS": 4.06, "r²SCAN": 2.36}, "level_above_valence_band_eV": {"HSE06": 0.4, "DD-r²SCAN": 0.66, "HISS": 0.85, "r²SCAN": -0.12}, "distance_between_the_minima_u½Å": {"HSE06": 6.1, "DD-r²SCAN": 6.0, "HISS": 6.05, "r²SCAN": 5.95}, "longest_move_of_an_atom_Å": {"HSE06": 0.67, "DD-r²SCAN": 0.65, "HISS": 0.67, "r²SCAN": 0.64}, "part_of_each_relaxation_energy_from_ions_beyond_the_cell_eV": 0.14, "states": [{"charge": 1, "net_spin_μB": 1, "structure_in_HSE06": "One Si lies on a 4-fold site of Ga, with 4 N at 1.77 to 1.78 Å. One F lies between the sites, with 4 Ga at 1.86 to 2.39 Å and 1 N at 2.07 Å. Those two atoms are 2.48 Å apart. Of the host's other atoms, these have drawn apart: Ga–N from 1.95 to 3.14 Å.", "relaxation_is_a_rough_one_from_an_extended_curve_in": "HSE06, DD-r²SCAN, HISS and r²SCAN", "relaxation_energy_eV": {"HSE06": 1.43, "DD-r²SCAN": 1.55, "HISS": 1.87, "r²SCAN": 1.12}, "phonon_energy_meV": {"HSE06": 21, "DD-r²SCAN": 21, "HISS": 22, "r²SCAN": 20}, "Huang_Rhys_factor": {"HSE06": 64.0, "DD-r²SCAN": 68.0, "HISS": 80.0, "r²SCAN": 51.0}}, {"charge": 0, "net_spin_μB": 0, "structure_in_HSE06": "One Si lies on a 4-fold site of Ga, with 4 N at 1.79 to 1.80 Å. One F lies between the sites, with 3 Ga at 1.97 Å and 6 N at 2.30 to 2.43 Å. Those two atoms are 2.63 Å apart.", "relaxation_energy_eV": {"HSE06": 1.67, "DD-r²SCAN": 1.7, "HISS": 1.72, "r²SCAN": 1.6}, "phonon_energy_meV": {"HSE06": 33, "DD-r²SCAN": 33, "HISS": 33, "r²SCAN": 33}, "Huang_Rhys_factor": {"HSE06": 48.0, "DD-r²SCAN": 49.0, "HISS": 50.0, "r²SCAN": 46.0}}], "electron_capture": {"reaction": "Si_Ga–F_i(+1) + e⁻ → Si_Ga–F_i(0)", "centre": "attractive", "energy_released_eV": {"HSE06": 2.82, "DD-r²SCAN": 3.03, "HISS": 3.21, "r²SCAN": 2.48}, "barrier_on_the_curves_eV": {"HISS": "not found, as the level stops moving"}, "Marcus's_barrier_eV": {"HSE06": 0.26, "DD-r²SCAN": 0.3, "HISS": 0.28, "r²SCAN": 0.23}, "emitted_light_eV": {"HSE06": 1.15, "DD-r²SCAN": 1.33, "HISS": 1.48, "r²SCAN": 0.88}, "its_width_at_0_K_eV": {"HSE06": 0.36, "DD-r²SCAN": 0.37, "HISS": 0.38, "r²SCAN": 0.36}, "doubts_on_the_cross_section": "An attractive centre often captures much faster through its hydrogen-like states.", "direct_multiphonon_cross_section_at_300_K_cm²": {"HSE06": 2.3e-22, "DD-r²SCAN": 8.3e-24, "r²SCAN": 3.3e-20}, "its_range_among_the_hybrids_in_decades": 1.4, "in_HSE06": {"coupling_eV_per_u½Å": 0.004, "coupling_taken_at": "Si_Ga–F_i(+1)", "Sommerfeld_factor_at_300_K": 7.4, "coefficient_at_300_K_cm³_per_s": 6e-15, "cross_section_cm²": {"150 K": 5.5e-23, "450 K": 9.5e-22}, "its_activation_energy_near_300_K_eV": 0.08}}, "hole_capture": {"reaction": "Si_Ga–F_i(0) + h⁺ → Si_Ga–F_i(+1)", "centre": "neutral", "energy_released_eV": {"HSE06": 0.4, "DD-r²SCAN": 0.66, "HISS": 0.85, "r²SCAN": -0.12}, "barrier_rests_on_an_extended_curve_in": "HSE06, DD-r²SCAN, HISS and r²SCAN", "Marcus's_barrier_eV": {"HSE06": 0.22, "DD-r²SCAN": 0.14, "HISS": 0.12, "r²SCAN": 0.4}, "absorbed_light_that_frees_the_carrier_eV": {"HSE06": 2.07, "DD-r²SCAN": 2.36, "HISS": 2.57, "r²SCAN": 1.49}, "doubts_on_the_cross_section": "The coupling along the line is very weak, as it is where symmetry forbids it, so other vibrations, or a band just past the edge, may carry the capture.", "direct_multiphonon_cross_section_at_300_K_cm²": {"HSE06": 1.3e-21, "DD-r²SCAN": 6.9e-20, "HISS": 8.1e-20, "r²SCAN": "under 1e-24"}, "its_range_among_the_hybrids_in_decades": 1.8, "in_HSE06": {"coupling_eV_per_u½Å": 0.0016, "coupling_taken_at": "Si_Ga–F_i(+1)", "Sommerfeld_factor_at_300_K": 1.0, "coefficient_at_300_K_cm³_per_s": 1.3e-14, "cross_section_cm²": {"150 K": "under 1e-24", "450 K": 3.9e-20}, "its_activation_energy_near_300_K_eV": 0.26}}, "agreement_between_methods": {"the_level_lies": {"in the gap's lower half": "HSE06, DD-r²SCAN and HISS", "outside the gap": "r²SCAN"}, "the_lower_barrier_on_the_curves_is": {"the hole's": "HSE06 and DD-r²SCAN", "neither, within 0.05 eV or both too high": "r²SCAN"}, "the_electron's_capture_is": {"inverted": "HSE06, DD-r²SCAN, HISS and r²SCAN"}, "the_hole's_capture_is": {"not inverted": "HSE06, DD-r²SCAN, HISS and r²SCAN"}, "range_of_λ_among_the_hybrids_as_percent_of_its_mean": 15}, "atoms_in_HSE06": {"orbital_that_takes_the_carrier": "By Löwdin's projections at x = 0.5 and one k-point, which can make like atoms differ, it has 62% on N1 (mostly p), 8% on F1 (mostly p) and 8% on N9 (mostly p), and 4% on the half of the atoms that is furthest from the defect.", "bonds_and_near_distances_that_change_most_Å_from_+1_to_0": ["Ga1–N1 3.138 → 2.125", "Ga4–F1 2.393 → 1.967", "Ga3–F1 2.351 → 1.970", "Ga1–F1 1.859 → 1.968", "N5–Ga1 1.919 → 1.991", "Ga1–N8 1.895 → 1.961"], "columns": "atom | place at x = 0, in Å from the defect's middle | move to x = 1, in Å | moments at x = 0 and 1, in μB | Bader charges likewise", "nearest_atoms": ["Si1 | -0.54 0.68 0.89 | -0.01 -0.06 -0.11 | 0.03 0.00 | 3.12 3.10", "F1 | 0.54 -0.68 -0.89 | 0.53 0.36 -0.18 | 0.10 0.00 | -0.80 -0.86", "N1 | -0.63 -1.09 0.77 | 0.00 -0.01 -0.51 | 0.67 0.00 | -1.46 -1.90", "N2 | -0.54 0.69 2.67 | -0.01 -0.07 -0.09 | 0.04 0.00 | -1.91 -1.92", "N3 | -1.97 1.45 0.18 | -0.03 0.01 -0.01 | 0.00 0.00 | -1.93 -1.92", "N4 | 0.91 1.49 0.24 | -0.01 0.05 0.03 | 0.00 0.00 | -1.90 -1.90", "Ga1 | -0.47 -1.22 -2.36 | -0.04 0.02 0.50 | 0.00 0.00 | 1.76 1.76", "Ga2 | 1.11 -2.13 0.85 | -0.04 0.02 -0.09 | 0.01 0.00 | 1.73 1.69", "Ga3 | 2.62 -1.26 -1.82 | 0.02 0.03 -0.01 | 0.00 0.00 | 1.73 1.76", "Ga4 | 1.00 1.48 -1.82 | 0.04 0.01 -0.04 | 0.00 0.00 | 1.72 1.76", "N5 | 1.13 -2.24 -2.65 | -0.08 0.01 0.12 | 0.00 0.00 | -1.67 -1.68", "N6 | 2.69 -1.25 0.16 | 0.05 -0.03 0.03 | 0.00 0.00 | -1.65 -1.65", "N7 | -0.57 0.68 -2.63 | -0.03 -0.03 0.08 | 0.00 0.00 | -1.68 -1.69", "N8 | -2.12 -2.15 -2.49 | 0.00 0.00 0.04 | 0.00 0.00 | -1.68 -1.68", "N9 | -2.15 -2.16 2.78 | 0.01 0.00 -0.03 | 0.06 0.00 | -1.67 -1.69"]}, "curves_in_HSE06": {"columns": "x | Q in u½Å | the cell's energy in eV above its own minimum, of Si_Ga–F_i(+1) | of Si_Ga–F_i(0). Brackets mark a point that the curve leaves out, as one charge's electrons are changing their state there or before it, and a dash one that wasn't obtained.", "points": ["-1.05 | -6.42 | 2.611 | 4.826", "-0.79 | -4.81 | 1.411 | 3.669", "-0.53 | -3.26 | 0.619 | 2.812", "-0.28 | -1.73 | 0.165 | 2.145", "0.00 | 0.00 | 0.000 | 1.528", "0.17 | 1.02 | 0.050 | 1.208", "0.33 | 2.03 | 0.187 | 0.902", "0.50 | 3.05 | 0.395 | 0.603", "0.67 | 4.07 | 0.637 | 0.324", "0.83 | 5.08 | (0.687) | 0.099", "1.00 | 6.10 | (0.591) | 0.000", "1.30 | 7.96 | (1.209) | 0.642", "1.42 | 8.66 | (2.017) | 1.465", "1.52 | 9.27 | (3.211) | 2.682"]}, "host_crystal": {"primitive_cell_Å": ["3.1839 0.0000 0.0000", "-1.5920 2.7574 0.0000", "0.0000 0.0000 5.1846"], "supercell_matrix": [[3, -1, 1], [-2, -3, 2], [1, -2, -2]], "nearest_image_Å": 12.6, "means_over_directions_in_r²SCAN": {"optical_permittivity": 5.43, "static_permittivity": 9.95, "mean_longitudinal_optical_phonon_meV": 91}, "masses_of_one_band_and_valley_in_HSE06": {"electron": {"density_of_states": 0.2, "harmonic_mean": 0.2}, "hole": {"density_of_states": 1.4, "harmonic_mean": 0.51}}}, "notes_on_the_results": {"notes_with_values_in_HSE06_unless_they_name_another_method": ["Si_Ga–F_i(+1) is never the lowest charge (a negative U), by at least 0.10 eV: +2 and 0 are equal at 0.29 eV from the valence band's edge.", "This Si_Ga–F_i(0) lies 0.20 eV above the lowest that was found at that charge, and so is metastable. The level between the two charges' lowest states is at 0.19 eV from the valence band's edge.", "In HSE06, DD-r²SCAN, HISS and r²SCAN an atom moves by over 0.6 Å, so one straight vibration describes the change only roughly.", "In HISS the level stops moving along the line before it reaches the conduction band. An excited state, which an extended curve may follow, or other motions could still take it there, so this doesn't show that electrons are captured slowly.", "In r²SCAN the level lies outside the gap, so one of the two charges would give up its carrier to a band."]}, "run_times": ["HSE06 relaxation and search for lower electronic states in our DFT code, 4 runs (157 atoms): 21 to 28 s each on one H100.", "HSE06 in our DFT code: both charges' relaxations, the points of both curves, and the searches for lower electronic states (157 atoms): 207 s on one H100.", "HSE06 relaxation of the perfect supercell, and band edges in the primitive cell, in our DFT code (156 atoms): 16 s on one H200.", "HSE06 electron–phonon couplings with the band edges in our DFT code (157 atoms): 89 s on one H100.", "DD-r²SCAN in our DFT code: both charges' relaxations, the points of both curves, and the searches for lower electronic states (157 atoms): 308 s on one H100.", "DD-r²SCAN relaxation of the perfect supercell, and band edges in the primitive cell, in our DFT code (156 atoms): 23 s on one H200.", "HISS in our DFT code: both charges' relaxations, the points of both curves, and the searches for lower electronic states (157 atoms): 265 s on one H100.", "HISS relaxation of the perfect supercell, and band edges in the primitive cell, in our DFT code (156 atoms): 27 s on one H200.", "r²SCAN in our DFT code: both charges' relaxations, the points of both curves, and the searches for lower electronic states (157 atoms): 1,136 s on 32 vCPUs (AMD EPYC 9755).", "r²SCAN relaxation of the perfect supercell, and band edges in the primitive cell, in our DFT code (156 atoms): 24 s on 32 vCPUs (AMD EPYC)."]}